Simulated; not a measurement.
{"material": "Ni₂In₃ on β-Ga₂O₃(100)", "family": "contacts to zinc oxide and gallium oxide", "design": {"semiconductor": "beta-Ga2O3", "face": "(100)", "contact": "Ni2In3"}, "name": "Ni₂In₃ on β-Ga₂O₃(100)", "semiconductor": "beta-Ga2O3", "semiconductor_face": "(100)", "contact": "Ni2In3", "contact_structure": "relaxed from COD 1538148", "contact_space_group": "P-3m1", "spin": "none, so any magnetic order is left out", "terminating_element": null, "segregated_element": null, "method": "Periodic cells of alternating semiconductor and contact, each with two interfaces and its own orientation of the contact, which takes the strain. The learned potential PET-MAD chose each cell's endings and arrangement. The DFT code then relaxed all but the semiconductor's middle in r²SCAN (PAW, 480 eV). A barrier joins r²SCAN's Fermi level to the bulk's HSE06 band edges through the electrostatic potential in that middle. It and the interface energy are means of the cell's two interfaces. The interface energy is against the bulk semiconductor and the strained contact, whose strain energy is the learned potential's, at the chemical potentials given, which are in the middle of any range that is left free, and against the pure element for any added atoms. That with no reservoir has each cell at the potentials that favour it least, of those that the two crystals allow. A relaxation has settled once its forces are under 0.12 eV/Å and the next step promises under 0.03 eV, or once they are under 0.35 eV/Å and two steps have gained under 0.03 eV.", "check_against_measurements": {"summary": "This method failed its comparison with measurements on such contacts. Against published electron barriers of 28 contacts on ZnO and β-Ga₂O₃, it was 0.57 eV off (root mean square), and 0.28 eV too low on average. The difference between two contacts was 0.75 eV off, which is worse than the 0.25 eV of predicting none, as it makes barriers vary with the metal far more than measured ones do. Compounds and interface energies are unchecked. That comparison came before the search was made to favour stoichiometric faces, and a rerun of most of its cases was still worse than predicting none. The calculated gaps of ZnO and β-Ga₂O₃ are only 2.50 and 4.19 eV, against a measured 3.35 (as quoted in Allen's thesis, University of Canterbury, 2008) and 4.88 (as quoted by Mock et al., Physical Review B 96, 245205, 2017), so hole barriers are probably too low. So these values are this method's, and aren't known to be a real contact's.", "properties": {}}, "notes": ["every interface is clean and at 0 K; the search lets the outer 3 to 4 Å of each crystal mix, which for a reactive metal can take up most or all of the contact, as that may be only 11 Å thick", "the search is short and can miss the lowest arrangement, and the barriers have no image lowering or band bending", "the k-mesh is shifted to leave out the zone's centre, so states at a band's very edge aren't sampled; a negative barrier means that the Fermi level lies in the band, and its size is rough", "in choosing the cells, any more or less O than a stoichiometric face has was priced at whichever end of the semiconductor's range of chemical potentials favours it least"], "caution": "Some of these results are doubtful; see the notes after them.", "electron_barrier_eV": 0.34, "hole_barrier_eV": 3.85, "hse06_band_gap_eV": 4.19, "interface_energy_J_per_m2": 1.45, "interface_energy_with_no_reservoir_J_per_m2": 1.55, "values_are": "means over the cells", "cells_without_a_result": 0, "barrier_standard_error_eV": 0.35, "barrier_standard_error_is": "from the difference between a cell's two interfaces", "chemical_potentials_against_the_elements_eV": {"Ga": -2.61, "O": -1.74, "Ni": -0.28, "In": -0.19}, "cells": [{"contact_face": "(01-11)", "contact_strains_percent": [-1.4, -5.9], "area_angstrom2": 52.9, "formula": "Ga48In23Ni13O72", "electron_barrier_eV": 0.21, "hole_barrier_eV": 3.98, "interface_energy_J_per_m2": 1.36, "k_mesh": [4, 4, 1], "largest_force_eV_per_angstrom": 0.044, "relaxation_settled": true, "thickest_mixed_layer_angstrom": 0.0, "contact_atoms": 36, "contact_atoms_over_3.6_angstrom_from_the_semiconductors": 27, "structure_from_the_learned_potential": {"lattice_angstrom": [[3.038, 5.808, 0.0], [-6.077, 5.808, 0.0], [-0.139, -3.148, 37.67]], "species": ["In", "In", "In", "Ni", "Ni", "In", "In", "In", "In", "Ni", "O", "O", "O", "O", "O", "Ga", "O", "Ga", "Ga", "Ga", "Ga", "Ga", "O", "O", "O", "O", "O", "O", "Ga", "Ga", "Ga", "Ga", "Ga", "Ga", "O", "O", "O", "O", "O", "O", "O", "O", "O", "O", "O", "O", "Ga", "Ga", "Ga", "Ga", "Ga", "Ga", "O", "O", "O", "O", "O", "O", "Ga", "Ga", "Ga", "Ga", "Ga", "Ga", "O", "O", "O", "O", "O", "O", "O", "O", "O", "O", "O", "O", "Ga", "Ga", "Ga", "Ga", "Ga", "Ga", "O", "O", "O", "O", "O", "O", "Ga", "Ga", "Ga", "Ga", "Ga", "Ga", "O", "O", "O", "O", "O", "O", "O", "O", "O", "O", "O", "O", "Ga", "Ga", "Ga", "Ga", "Ga", "Ga", "O", "O", "O", "O", "O", "O", "Ga", "Ga", "Ga", "Ga", "Ga", "Ga", "O", "O", "O", "O", "O", "O", "In", "In", "In", "In", "Ni", "Ni", "In", "In", "In", "In", "Ni", "Ni", "In", "In", "Ni", "Ni", "In", "In", "In", "In", "Ni", "Ni", "In", "In", "Ni", "Ni"], "cartesian_positions_angstrom": [[-4.453, 4.612, -16.048], [-1.62, 1.589, -15.869], [-3.344, 8.712, -14.8], [-3.058, 6.159, -14.667], [0.097, 2.979, -14.608], [-2.131, 4.029, -13.767], [-5.324, 6.484, -13.627], [-1.099, 7.139, -13.462], [1.102, 4.926, -13.41], [-1.636, 1.606, -13.168], [-1.544, 7.447, -11.062], [1.514, 4.226, -11.046], [-4.547, 7.482, -11.04], [-1.544, 10.003, -11.007], [-1.5, 1.651, -11.045], [-3.04, 2.968, -10.817], [-1.496, 4.223, -10.98], [0.004, 2.924, -10.768], [-3.04, 8.739, -10.735], [-4.555, 5.84, -10.095], [1.526, 5.843, -10.059], [-1.517, 5.842, -10.05], [-3.047, 5.877, -9.051], [0.009, 0.057, -9.051], [0.009, 5.878, -9.043], [-3.04, 2.895, -8.915], [0.006, 2.905, -8.885], [-3.045, 8.715, -8.868], [-1.527, 2.936, -7.844], [-1.507, 8.747, -7.835], [1.513, 2.934, -7.81], [-3.039, 5.763, -7.053], [-3.037, 11.569, -7.05], [0.0, 5.765, -7.046], [-1.52, 4.563, -7.035], [-4.554, 4.56, -7.019], [1.519, 4.564, -7.017], [1.52, 7.154, -6.911], [-1.516, 7.151, -6.911], [-4.559, 7.144, -6.9], [-3.035, 5.96, -5.079], [-0.001, 0.152, -5.077], [-0.001, 5.961, -5.077], [-3.038, 8.578, -4.931], [0.0, 2.77, -4.931], [0.0, 8.578, -4.931], [-1.519, 7.369, -4.864], [-4.557, 7.369, -4.864], [-1.519, 1.561, -4.864], [-3.038, 4.38, -4.054], [-3.038, 10.188, -4.054], [0.0, 4.38, -4.054], [-1.519, 4.423, -3.02], [-4.557, 4.423, -3.02], [1.519, 4.423, -3.02], [-1.519, 7.234, -2.931], [-4.557, 7.234, -2.931], [1.519, 7.234, -2.931], [0.0, 7.276, -1.897], [-3.038, 7.276, -1.897], [0.0, 1.469, -1.897], [-1.519, 4.288, -1.087], [-1.519, 10.096, -1.087], [1.519, 4.288, -1.087], [0.0, 3.079, -1.02], [-3.038, 3.079, -1.02], [-3.038, 8.886, -1.02], [0.0, 5.69, -0.913], [-3.038, 5.69, -0.913], [-3.038, 11.498, -0.913], [-1.519, 4.504, 0.913], [-4.557, 4.504, 0.913], [1.519, 4.504, 0.913], [-1.519, 7.116, 1.02], [-4.557, 7.116, 1.02], [1.519, 7.116, 1.02], [0.0, 5.907, 1.087], [-3.038, 5.907, 1.087], [0.0, 0.099, 1.087], [-1.519, 2.918, 1.897], [-1.519, 8.726, 1.897], [1.519, 2.918, 1.897], [0.0, 2.961, 2.931], [-3.038, 2.961, 2.931], [-3.038, 8.769, 2.931], [0.0, 5.772, 3.02], [-3.038, 5.772, 3.02], [-3.038, 11.58, 3.02], [1.519, 5.814, 4.054], [-1.519, 5.814, 4.054], [-4.557, 5.814, 4.054], [0.0, 2.826, 4.864], [0.0, 8.634, 4.864], [-3.038, 8.634, 4.864], [-4.557, 7.424, 4.931], [-1.519, 1.616, 4.931], [-1.519, 7.424, 4.931], [1.518, 4.234, 5.08], [-1.518, 4.233, 5.078], [-1.518, 10.041, 5.078], [-3.036, 8.854, 6.904], [-0.001, 3.042, 6.908], [-3.04, 3.04, 6.913], [-3.038, 5.623, 7.014], [-3.043, 11.432, 7.022], [0.002, 5.626, 7.034], [-1.518, 4.427, 7.05], [-4.56, 4.428, 7.054], [1.518, 4.425, 7.059], [-3.029, 7.254, 7.804], [-0.011, 1.443, 7.82], [0.002, 7.255, 7.835], [-4.552, 7.286, 8.853], [-1.528, 7.269, 8.881], [-1.517, 1.485, 8.891], [-1.518, 4.326, 9.05], [-1.525, 10.138, 9.06], [1.523, 4.315, 9.07], [-3.036, 4.313, 10.067], [-0.003, 4.381, 10.076], [-3.035, 10.156, 10.111], [-4.556, 7.26, 10.71], [-1.498, 7.294, 10.762], [1.489, 7.221, 10.779], [0.016, 0.209, 10.987], [-0.032, 5.984, 11.029], [0.006, 8.523, 11.029], [-3.045, 8.497, 11.039], [0.015, 2.763, 11.089], [-3.038, 5.939, 11.088], [-3.29, 5.494, 13.358], [-0.241, 2.714, 13.372], [-2.423, 9.482, 13.967], [0.663, 6.587, 14.012], [-1.795, 7.082, 14.905], [1.25, 4.18, 14.921], [-4.379, 7.415, 15.251], [-1.359, 4.535, 15.287], [-0.305, 8.6, 16.329], [2.772, 5.681, 16.327], [0.129, 6.045, 16.72], [-2.907, 8.941, 16.71], [0.689, 3.634, 17.42], [-2.364, 6.556, 17.47], [-1.824, 4.129, 18.05], [-4.863, 7.027, 18.082], [-1.46, 1.558, 18.416], [-4.509, 4.45, 18.471], [-0.326, 5.6, 19.573], [-3.425, 8.536, 19.635], [0.038, 3.034, 19.861], [-3.051, 5.935, 19.961], [-5.55, 6.495, 20.688], [-2.348, 3.567, 20.647], [1.108, 6.955, 21.257], [-1.86, 9.873, 21.225]]}, "structure_relaxed_in_r2scan": {"lattice_angstrom": [[3.038, 5.808, 0.0], [-6.077, 5.808, 0.0], [-0.063, -3.084, 37.621]], "species": ["In", "In", "In", "Ni", "Ni", "In", "In", "In", "In", "Ni", "O", "O", "O", "O", "O", "Ga", "O", "Ga", "Ga", "Ga", "Ga", "Ga", "O", "O", "O", "O", "O", "O", "Ga", "Ga", "Ga", "Ga", "Ga", "Ga", "O", "O", "O", "O", "O", "O", "O", "O", "O", "O", "O", "O", "Ga", "Ga", "Ga", "Ga", "Ga", "Ga", "O", "O", "O", "O", "O", "O", "Ga", "Ga", "Ga", "Ga", "Ga", "Ga", "O", "O", "O", "O", "O", "O", "O", "O", "O", "O", "O", "O", "Ga", "Ga", "Ga", "Ga", "Ga", "Ga", "O", "O", "O", "O", "O", "O", "Ga", "Ga", "Ga", "Ga", "Ga", "Ga", "O", "O", "O", "O", "O", "O", "O", "O", "O", "O", "O", "O", "Ga", "Ga", "Ga", "Ga", "Ga", "Ga", "O", "O", "O", "O", "O", "O", "Ga", "Ga", "Ga", "Ga", "Ga", "Ga", "O", "O", "O", "O", "O", "O", "In", "In", "In", "In", "Ni", "Ni", "In", "In", "In", "In", "Ni", "Ni", "In", "In", "Ni", "Ni", "In", "In", "In", "In", "Ni", "Ni", "In", "In", "Ni", "Ni"], "cartesian_positions_angstrom": [[-4.471, 4.584, -16.015], [-1.69, 1.583, -15.835], [-3.379, 8.705, -14.82], [-3.094, 6.145, -14.625], [0.049, 2.961, -14.548], [-2.122, 4.058, -13.678], [-5.391, 6.455, -13.67], [-1.147, 7.126, -13.441], [1.057, 4.92, -13.412], [-1.704, 1.597, -13.175], [-1.564, 7.45, -11.008], [1.535, 4.236, -10.991], [-4.538, 7.493, -10.971], [-1.561, 10.01, -10.948], [-1.459, 1.655, -10.955], [-3.024, 2.964, -10.903], [-1.462, 4.232, -10.929], [0.021, 2.931, -10.763], [-3.036, 8.747, -10.704], [-4.551, 5.845, -10.072], [1.538, 5.849, -10.026], [-1.512, 5.85, -10.027], [-3.042, 5.872, -9.004], [0.019, 0.05, -8.992], [0.015, 5.879, -8.996], [-3.038, 2.906, -8.924], [0.021, 2.918, -8.849], [-3.042, 8.722, -8.817], [-1.531, 2.938, -7.869], [-1.486, 8.752, -7.844], [1.516, 2.94, -7.79], [-3.033, 5.755, -7.053], [-3.03, 11.561, -7.047], [0.002, 5.76, -7.047], [-1.519, 4.549, -6.988], [-4.544, 4.546, -6.96], [1.522, 4.56, -6.948], [1.52, 7.162, -6.876], [-1.51, 7.156, -6.874], [-4.556, 7.145, -6.856], [-3.031, 5.968, -5.04], [0.0, 0.161, -5.038], [-0.001, 5.969, -5.038], [-3.038, 8.578, -4.931], [0.0, 2.77, -4.931], [0.0, 8.578, -4.931], [-1.519, 7.369, -4.864], [-4.557, 7.369, -4.864], [-1.519, 1.561, -4.864], [-3.038, 4.38, -4.054], [-3.038, 10.188, -4.054], [0.0, 4.38, -4.054], [-1.519, 4.423, -3.02], [-4.557, 4.423, -3.02], [1.519, 4.423, -3.02], [-1.519, 7.234, -2.931], [-4.557, 7.234, -2.931], [1.519, 7.234, -2.931], [0.0, 7.276, -1.897], [-3.038, 7.276, -1.897], [0.0, 1.469, -1.897], [-1.519, 4.288, -1.087], [-1.519, 10.096, -1.087], [1.519, 4.288, -1.087], [0.0, 3.079, -1.02], [-3.038, 3.079, -1.02], [-3.038, 8.886, -1.02], [0.0, 5.69, -0.913], [-3.038, 5.69, -0.913], [-3.038, 11.498, -0.913], [-1.519, 4.504, 0.913], [-4.557, 4.504, 0.913], [1.519, 4.504, 0.913], [-1.519, 7.116, 1.02], [-4.557, 7.116, 1.02], [1.519, 7.116, 1.02], [0.0, 5.907, 1.087], [-3.038, 5.907, 1.087], [0.0, 0.099, 1.087], [-1.519, 2.918, 1.897], [-1.519, 8.726, 1.897], [1.519, 2.918, 1.897], [0.0, 2.961, 2.931], [-3.038, 2.961, 2.931], [-3.038, 8.769, 2.931], [0.0, 5.772, 3.02], [-3.038, 5.772, 3.02], [-3.038, 11.58, 3.02], [1.519, 5.814, 4.054], [-1.519, 5.814, 4.054], [-4.557, 5.814, 4.054], [0.0, 2.826, 4.864], [0.0, 8.634, 4.864], [-3.038, 8.634, 4.864], [-4.557, 7.424, 4.931], [-1.519, 1.616, 4.931], [-1.519, 7.424, 4.931], [1.516, 4.226, 5.042], [-1.517, 4.226, 5.041], [-1.518, 10.034, 5.04], [-3.036, 8.857, 6.862], [-0.003, 3.042, 6.873], [-3.037, 3.04, 6.875], [-3.036, 5.637, 6.951], [-3.042, 11.451, 6.963], [0.004, 5.645, 6.979], [-1.516, 4.437, 7.051], [-4.558, 4.44, 7.052], [1.519, 4.439, 7.056], [-3.03, 7.254, 7.794], [-0.018, 1.444, 7.83], [0.009, 7.258, 7.847], [-4.549, 7.289, 8.82], [-1.531, 7.276, 8.848], [-1.517, 1.485, 8.888], [-1.52, 4.337, 9.003], [-1.52, 10.146, 9.004], [1.528, 4.33, 9.011], [-3.039, 4.33, 10.047], [0.002, 4.377, 10.045], [-3.032, 10.161, 10.075], [-4.554, 7.266, 10.702], [-1.508, 7.286, 10.759], [1.5, 7.236, 10.834], [0.026, 0.207, 10.915], [-0.036, 5.986, 10.963], [-0.01, 8.528, 10.96], [-3.043, 8.511, 10.973], [0.036, 2.768, 11.016], [-3.036, 5.963, 11.01], [-3.361, 5.44, 13.409], [-0.279, 2.618, 13.42], [-2.491, 9.411, 13.892], [0.559, 6.472, 13.936], [-1.822, 7.03, 14.882], [1.231, 4.136, 14.903], [-4.389, 7.386, 15.308], [-1.378, 4.498, 15.333], [-0.31, 8.569, 16.293], [2.757, 5.673, 16.293], [0.13, 6.044, 16.704], [-2.886, 8.954, 16.656], [0.721, 3.646, 17.418], [-2.349, 6.575, 17.465], [-1.812, 4.141, 18.057], [-4.853, 7.041, 18.121], [-1.448, 1.566, 18.404], [-4.497, 4.46, 18.44], [-0.308, 5.61, 19.578], [-3.409, 8.554, 19.666], [0.049, 3.045, 19.853], [-3.041, 5.948, 19.937], [-5.536, 6.507, 20.702], [-2.328, 3.582, 20.649], [1.138, 6.974, 21.264], [-1.83, 9.891, 21.212]]}}, {"contact_face": "(01-11)", "contact_strains_percent": [-1.4, -5.9], "area_angstrom2": 52.9, "formula": "Ga48In22Ni15O72", "electron_barrier_eV": 0.22, "hole_barrier_eV": 3.97, "interface_energy_J_per_m2": 1.42, "k_mesh": [4, 4, 1], "largest_force_eV_per_angstrom": 0.055, "relaxation_settled": true, "thickest_mixed_layer_angstrom": 0.0, "contact_atoms": 37, "contact_atoms_over_3.6_angstrom_from_the_semiconductors": 26, "structure_from_the_learned_potential": {"lattice_angstrom": [[3.038, 5.808, 0.0], [-6.077, 5.808, 0.0], [0.061, 0.252, 37.196]], "species": ["In", "In", "In", "Ni", "Ni", "In", "In", "In", "In", "Ni", "O", "O", "O", "O", "O", "Ga", "O", "Ga", "Ga", "Ga", "Ga", "Ga", "O", "O", "O", "O", "O", "O", "Ga", "Ga", "Ga", "Ga", "Ga", "Ga", "O", "O", "O", "O", "O", "O", "O", "O", "O", "O", "O", "O", "Ga", "Ga", "Ga", "Ga", "Ga", "Ga", "O", "O", "O", "O", "O", "O", "Ga", "Ga", "Ga", "Ga", "Ga", "Ga", "O", "O", "O", "O", "O", "O", "O", "O", "O", "O", "O", "O", "Ga", "Ga", "Ga", "Ga", "Ga", "Ga", "O", "O", "O", "O", "O", "O", "Ga", "Ga", "Ga", "Ga", "Ga", "Ga", "O", "O", "O", "O", "O", "O", "O", "O", "O", "O", "O", "O", "Ga", "Ga", "Ga", "Ga", "Ga", "Ga", "O", "O", "O", "O", "O", "O", "Ga", "Ga", "Ga", "Ga", "Ga", "O", "O", "O", "Ga", "O", "O", "O", "Ni", "Ni", "In", "In", "In", "In", "Ni", "Ni", "In", "In", "In", "Ni", "Ni", "In", "In", "Ni", "Ni", "In", "In", "In", "In", "Ni", "Ni", "In", "In", "Ni", "Ni"], "cartesian_positions_angstrom": [[-4.657, 7.054, -16.061], [-1.454, 4.295, -15.887], [-2.738, 8.773, -14.799], [-3.011, 11.33, -14.651], [-0.096, 8.696, -14.61], [-0.903, 1.845, -13.762], [-3.789, 5.192, -13.622], [1.096, 4.544, -13.454], [-1.107, 6.756, -13.403], [-1.404, 4.266, -13.166], [-1.512, 7.453, -11.065], [-4.53, 7.485, -11.033], [1.547, 4.234, -11.037], [-1.529, 10.006, -11.012], [-1.542, 1.647, -11.008], [0.001, 2.901, -10.823], [-1.54, 4.222, -11.022], [-3.042, 2.943, -10.765], [-3.038, 8.745, -10.734], [-4.555, 5.852, -10.096], [-1.522, 5.845, -10.055], [1.522, 5.848, -10.05], [0.013, 0.05, -9.049], [-3.044, 5.866, -9.049], [-0.004, 5.857, -9.041], [0.002, 2.919, -8.917], [-3.044, 2.904, -8.882], [-3.03, 8.712, -8.866], [-1.51, 2.935, -7.844], [1.507, 2.934, -7.836], [-1.512, 8.75, -7.807], [-3.037, 11.571, -7.051], [-3.038, 5.763, -7.049], [0.0, 5.759, -7.045], [1.519, 4.56, -7.025], [-1.519, 4.558, -7.025], [-4.554, 4.564, -7.002], [1.524, 7.15, -6.914], [-4.56, 7.152, -6.908], [-1.517, 7.146, -6.904], [-3.036, 5.962, -5.076], [-0.002, 0.154, -5.077], [0.002, 5.96, -5.077], [-3.038, 8.578, -4.931], [0.0, 2.77, -4.931], [0.0, 8.578, -4.931], [-1.519, 7.369, -4.864], [-4.557, 7.369, -4.864], [-1.519, 1.561, -4.864], [-3.038, 4.38, -4.054], [-3.038, 10.188, -4.054], [0.0, 4.38, -4.054], [-1.519, 4.423, -3.02], [-4.557, 4.423, -3.02], [1.519, 4.423, -3.02], [-1.519, 7.234, -2.931], [-4.557, 7.234, -2.931], [1.519, 7.234, -2.931], [0.0, 7.276, -1.897], [-3.038, 7.276, -1.897], [0.0, 1.469, -1.897], [-1.519, 4.288, -1.087], [-1.519, 10.096, -1.087], [1.519, 4.288, -1.087], [0.0, 3.079, -1.02], [-3.038, 3.079, -1.02], [-3.038, 8.886, -1.02], [0.0, 5.69, -0.913], [-3.038, 5.69, -0.913], [-3.038, 11.498, -0.913], [-1.519, 4.504, 0.913], [-4.557, 4.504, 0.913], [1.519, 4.504, 0.913], [-1.519, 7.116, 1.02], [-4.557, 7.116, 1.02], [1.519, 7.116, 1.02], [0.0, 5.907, 1.087], [-3.038, 5.907, 1.087], [0.0, 0.099, 1.087], [-1.519, 2.918, 1.897], [-1.519, 8.726, 1.897], [1.519, 2.918, 1.897], [0.0, 2.961, 2.931], [-3.038, 2.961, 2.931], [-3.038, 8.769, 2.931], [0.0, 5.772, 3.02], [-3.038, 5.772, 3.02], [-3.038, 11.58, 3.02], [1.519, 5.814, 4.054], [-1.519, 5.814, 4.054], [-4.557, 5.814, 4.054], [0.0, 2.826, 4.864], [0.0, 8.634, 4.864], [-3.038, 8.634, 4.864], [-4.557, 7.424, 4.931], [-1.519, 1.616, 4.931], [-1.519, 7.424, 4.931], [1.516, 4.236, 5.08], [-1.515, 4.234, 5.078], [-1.519, 10.043, 5.078], [-3.036, 8.858, 6.904], [-3.033, 3.039, 6.912], [-0.007, 3.043, 6.92], [-3.037, 5.633, 7.008], [-3.04, 11.45, 7.041], [-0.001, 5.641, 7.048], [1.517, 4.442, 7.04], [-4.556, 4.436, 7.044], [-1.521, 4.433, 7.047], [-3.035, 7.258, 7.813], [-0.02, 1.457, 7.865], [0.016, 7.267, 7.867], [-4.547, 7.284, 8.881], [-1.529, 7.301, 8.895], [1.516, 7.292, 8.962], [1.527, 4.322, 9.024], [-1.501, 10.123, 9.042], [-1.543, 4.322, 9.044], [-0.002, 4.339, 10.024], [-3.031, 10.154, 10.032], [-3.039, 4.367, 10.094], [-4.554, 7.263, 10.762], [-1.531, 7.252, 10.774], [0.038, 0.158, 10.987], [-0.034, 5.955, 10.978], [0.037, 2.745, 10.998], [1.527, 7.276, 10.894], [-3.039, 5.998, 11.028], [-3.052, 8.556, 11.046], [-0.041, 8.552, 11.087], [2.942, 5.95, 13.094], [0.057, 8.436, 13.216], [-3.465, 9.287, 13.351], [0.436, 5.726, 13.394], [-3.821, 5.028, 13.542], [-0.435, 2.599, 13.666], [-4.413, 7.295, 14.534], [-1.533, 4.632, 14.518], [-1.808, 7.211, 14.592], [3.007, 5.882, 15.788], [-2.865, 3.055, 15.925], [-3.186, 5.697, 16.282], [-0.155, 2.763, 16.34], [-3.77, 8.126, 16.893], [-0.62, 5.209, 16.819], [-1.297, 7.563, 17.642], [1.763, 4.662, 17.697], [-1.679, 10.163, 17.959], [1.392, 7.23, 17.984], [-2.75, 6.042, 19.093], [0.239, 3.183, 19.103], [-3.106, 8.658, 19.477], [-0.134, 5.743, 19.378], [2.249, 5.209, 20.224], [-0.626, 8.085, 20.219], [-4.288, 4.716, 20.75], [-1.195, 1.837, 20.796]]}, "structure_relaxed_in_r2scan": {"lattice_angstrom": [[3.038, 5.808, 0.0], [-6.077, 5.808, 0.0], [-0.038, 0.177, 37.129]], "species": ["In", "In", "In", "Ni", "Ni", "In", "In", "In", "In", "Ni", "O", "O", "O", "O", "O", "Ga", "O", "Ga", "Ga", "Ga", "Ga", "Ga", "O", "O", "O", "O", "O", "O", "Ga", "Ga", "Ga", "Ga", "Ga", "Ga", "O", "O", "O", "O", "O", "O", "O", "O", "O", "O", "O", "O", "Ga", "Ga", "Ga", "Ga", "Ga", "Ga", "O", "O", "O", "O", "O", "O", "Ga", "Ga", "Ga", "Ga", "Ga", "Ga", "O", "O", "O", "O", "O", "O", "O", "O", "O", "O", "O", "O", "Ga", "Ga", "Ga", "Ga", "Ga", "Ga", "O", "O", "O", "O", "O", "O", "Ga", "Ga", "Ga", "Ga", "Ga", "Ga", "O", "O", "O", "O", "O", "O", "O", "O", "O", "O", "O", "O", "Ga", "Ga", "Ga", "Ga", "Ga", "Ga", "O", "O", "O", "O", "O", "O", "Ga", "Ga", "Ga", "Ga", "Ga", "O", "O", "O", "Ga", "O", "O", "O", "Ni", "Ni", "In", "In", "In", "In", "Ni", "Ni", "In", "In", "In", "Ni", "Ni", "In", "In", "Ni", "Ni", "In", "In", "In", "In", "Ni", "Ni", "In", "In", "Ni", "Ni"], "cartesian_positions_angstrom": [[-4.639, 7.084, -16.004], [-1.409, 4.294, -15.868], [-2.71, 8.776, -14.8], [-2.979, 11.333, -14.601], [-0.068, 8.715, -14.555], [-0.914, 1.818, -13.695], [-3.73, 5.22, -13.652], [1.128, 4.554, -13.451], [-1.05, 6.752, -13.416], [-1.35, 4.272, -13.187], [-1.533, 7.448, -11.009], [-4.52, 7.484, -10.97], [1.56, 4.233, -10.984], [-1.538, 9.998, -10.945], [-1.566, 1.646, -10.953], [-0.012, 2.915, -10.884], [-1.572, 4.218, -10.933], [-3.056, 2.94, -10.766], [-3.041, 8.74, -10.705], [-4.564, 5.851, -10.072], [-1.536, 5.844, -10.025], [1.515, 5.846, -10.028], [0.006, 0.051, -9.002], [-3.058, 5.867, -8.994], [-0.012, 5.852, -8.996], [-0.001, 2.917, -8.916], [-3.058, 2.901, -8.851], [-3.034, 8.716, -8.82], [-1.51, 2.935, -7.865], [1.49, 2.934, -7.84], [-1.516, 8.752, -7.792], [-3.044, 11.565, -7.05], [-3.043, 5.753, -7.046], [-0.004, 5.75, -7.046], [1.512, 4.549, -6.973], [-1.523, 4.543, -6.978], [-4.561, 4.557, -6.94], [1.521, 7.155, -6.88], [-4.568, 7.154, -6.868], [-1.521, 7.144, -6.862], [-3.038, 5.969, -5.039], [-0.007, 0.162, -5.039], [0.001, 5.968, -5.041], [-3.038, 8.578, -4.931], [0.0, 2.77, -4.931], [0.0, 8.578, -4.931], [-1.519, 7.369, -4.864], [-4.557, 7.369, -4.864], [-1.519, 1.561, -4.864], [-3.038, 4.38, -4.054], [-3.038, 10.188, -4.054], [0.0, 4.38, -4.054], [-1.519, 4.423, -3.02], [-4.557, 4.423, -3.02], [1.519, 4.423, -3.02], [-1.519, 7.234, -2.931], [-4.557, 7.234, -2.931], [1.519, 7.234, -2.931], [0.0, 7.276, -1.897], [-3.038, 7.276, -1.897], [0.0, 1.469, -1.897], [-1.519, 4.288, -1.087], [-1.519, 10.096, -1.087], [1.519, 4.288, -1.087], [0.0, 3.079, -1.02], [-3.038, 3.079, -1.02], [-3.038, 8.886, -1.02], [0.0, 5.69, -0.913], [-3.038, 5.69, -0.913], [-3.038, 11.498, -0.913], [-1.519, 4.504, 0.913], [-4.557, 4.504, 0.913], [1.519, 4.504, 0.913], [-1.519, 7.116, 1.02], [-4.557, 7.116, 1.02], [1.519, 7.116, 1.02], [0.0, 5.907, 1.087], [-3.038, 5.907, 1.087], [0.0, 0.099, 1.087], [-1.519, 2.918, 1.897], [-1.519, 8.726, 1.897], [1.519, 2.918, 1.897], [0.0, 2.961, 2.931], [-3.038, 2.961, 2.931], [-3.038, 8.769, 2.931], [0.0, 5.772, 3.02], [-3.038, 5.772, 3.02], [-3.038, 11.58, 3.02], [1.519, 5.814, 4.054], [-1.519, 5.814, 4.054], [-4.557, 5.814, 4.054], [0.0, 2.826, 4.864], [0.0, 8.634, 4.864], [-3.038, 8.634, 4.864], [-4.557, 7.424, 4.931], [-1.519, 1.616, 4.931], [-1.519, 7.424, 4.931], [1.518, 4.229, 5.043], [-1.512, 4.226, 5.039], [-1.517, 10.035, 5.039], [-3.031, 8.861, 6.861], [-3.028, 3.039, 6.871], [-0.003, 3.043, 6.88], [-3.029, 5.647, 6.945], [-3.034, 11.466, 6.98], [0.006, 5.654, 6.987], [1.524, 4.451, 7.041], [-4.55, 4.448, 7.042], [-1.514, 4.44, 7.045], [-3.028, 7.258, 7.803], [-0.013, 1.457, 7.87], [0.026, 7.266, 7.867], [-4.534, 7.294, 8.847], [-1.522, 7.301, 8.857], [1.523, 7.293, 8.938], [1.537, 4.34, 8.984], [-1.494, 10.138, 8.988], [-1.531, 4.333, 8.995], [0.005, 4.349, 10.006], [-3.018, 10.16, 10.012], [-3.031, 4.369, 10.064], [-4.535, 7.27, 10.758], [-1.52, 7.266, 10.764], [0.071, 0.169, 10.923], [-0.035, 5.967, 10.935], [0.057, 2.751, 10.949], [1.543, 7.276, 10.922], [-3.029, 6.006, 10.967], [-3.032, 8.566, 11.006], [-0.04, 8.56, 11.021], [2.922, 5.95, 13.129], [0.058, 8.431, 13.254], [-3.486, 9.305, 13.405], [0.417, 5.733, 13.381], [-3.828, 5.026, 13.563], [-0.412, 2.633, 13.628], [-4.41, 7.298, 14.53], [-1.542, 4.644, 14.509], [-1.799, 7.225, 14.619], [3.005, 5.894, 15.798], [-2.847, 3.049, 15.93], [-3.198, 5.685, 16.268], [-0.165, 2.742, 16.32], [-3.784, 8.12, 16.866], [-0.633, 5.192, 16.796], [-1.322, 7.537, 17.628], [1.744, 4.649, 17.69], [-1.692, 10.134, 17.932], [1.372, 7.208, 17.985], [-2.786, 6.028, 19.092], [0.219, 3.157, 19.086], [-3.143, 8.623, 19.438], [-0.164, 5.708, 19.356], [2.217, 5.17, 20.214], [-0.674, 8.051, 20.206], [-4.329, 4.684, 20.734], [-1.253, 1.8, 20.768]]}}, {"contact_face": "(10-11)", "contact_strains_percent": [-1.4, -5.9], "area_angstrom2": 52.9, "formula": "Ga44In29Ni16O66", "electron_barrier_eV": 0.38, "hole_barrier_eV": 3.81, "interface_energy_J_per_m2": 1.39, "rough_electron_barriers_at_the_semiconductors_upper_and_lower_faces_from_the_field_in_its_middle_eV": [1.35, -0.59], "k_mesh": [4, 4, 1], "largest_force_eV_per_angstrom": 0.041, "relaxation_settled": true, "thickest_mixed_layer_angstrom": 0.0, "contact_atoms": 45, "contact_atoms_over_3.6_angstrom_from_the_semiconductors": 31, "structure_from_the_learned_potential": {"lattice_angstrom": [[3.038, 5.808, 0.0], [-6.077, 5.808, 0.0], [-0.149, 2.626, 37.606]], "species": ["In", "In", "In", "In", "Ni", "Ni", "Ni", "Ni", "In", "In", "In", "In", "In", "In", "O", "O", "O", "O", "O", "O", "Ga", "Ga", "Ga", "Ga", "Ga", "Ga", "O", "O", "O", "O", "O", "O", "Ga", "Ga", "Ga", "Ga", "Ga", "Ga", "O", "O", "O", "O", "O", "O", "O", "O", "O", "O", "O", "O", "Ga", "Ga", "Ga", "Ga", "Ga", "Ga", "O", "O", "O", "O", "O", "O", "Ga", "Ga", "Ga", "Ga", "Ga", "Ga", "O", "O", "O", "O", "O", "O", "O", "O", "O", "O", "O", "O", "Ga", "Ga", "Ga", "Ga", "Ga", "Ga", "O", "O", "O", "O", "O", "O", "Ga", "Ga", "Ga", "Ga", "Ga", "Ga", "O", "O", "O", "O", "O", "O", "O", "O", "O", "O", "O", "O", "Ga", "Ga", "Ga", "Ga", "Ga", "Ga", "O", "O", "O", "O", "O", "O", "Ga", "Ga", "In", "In", "In", "In", "Ni", "Ni", "Ni", "Ni", "In", "In", "In", "In", "In", "In", "Ni", "Ni", "Ni", "Ni", "In", "In", "In", "In", "In", "In", "In", "Ni", "Ni", "Ni", "Ni", "In", "In"], "cartesian_positions_angstrom": [[1.541, 4.4, -16.913], [-1.5, 7.29, -16.913], [-1.491, 1.511, -16.576], [-4.464, 4.445, -16.772], [-3.109, 8.651, -15.247], [-0.1, 5.722, -15.19], [0.098, 3.028, -15.155], [-2.92, 5.957, -15.148], [-1.482, 1.446, -13.632], [-4.586, 4.417, -13.816], [1.63, 4.464, -13.66], [-1.364, 7.402, -13.673], [-4.619, 7.234, -13.638], [-1.653, 4.28, -13.692], [-4.547, 7.474, -11.08], [-1.54, 7.456, -11.083], [-1.507, 4.227, -11.065], [1.507, 4.206, -11.043], [-1.509, 1.665, -11.028], [-1.527, 10.014, -10.991], [-3.044, 2.942, -10.785], [-0.004, 2.937, -10.73], [-3.034, 8.756, -10.733], [1.519, 5.841, -10.084], [-4.557, 5.849, -10.088], [-1.519, 5.846, -10.094], [-0.001, 0.064, -9.065], [-0.002, 5.86, -9.069], [-3.036, 5.871, -9.074], [-3.041, 2.904, -8.905], [0.005, 2.907, -8.873], [-3.045, 8.709, -8.877], [-1.528, 2.936, -7.834], [-1.514, 8.745, -7.835], [1.52, 2.939, -7.813], [-3.038, 11.572, -7.054], [-3.036, 5.77, -7.06], [-0.003, 5.768, -7.056], [-4.551, 4.566, -7.044], [-1.522, 4.566, -7.04], [1.518, 4.57, -7.035], [1.52, 7.15, -6.919], [-1.514, 7.152, -6.917], [-4.562, 7.149, -6.913], [-3.036, 5.959, -5.092], [0.0, 0.154, -5.083], [-0.0, 5.959, -5.088], [-3.038, 8.578, -4.931], [0.0, 2.77, -4.931], [0.0, 8.578, -4.931], [-1.519, 7.369, -4.864], [-4.557, 7.369, -4.864], [-1.519, 1.561, -4.864], [-3.038, 4.38, -4.054], [-3.038, 10.188, -4.054], [0.0, 4.38, -4.054], [-1.519, 4.423, -3.02], [-4.557, 4.423, -3.02], [1.519, 4.423, -3.02], [-1.519, 7.234, -2.931], [-4.557, 7.234, -2.931], [1.519, 7.234, -2.931], [0.0, 7.276, -1.897], [-3.038, 7.276, -1.897], [0.0, 1.469, -1.897], [-1.519, 4.288, -1.087], [-1.519, 10.096, -1.087], [1.519, 4.288, -1.087], [0.0, 3.079, -1.02], [-3.038, 3.079, -1.02], [-3.038, 8.886, -1.02], [0.0, 5.69, -0.913], [-3.038, 5.69, -0.913], [-3.038, 11.498, -0.913], [-1.519, 4.504, 0.913], [-4.557, 4.504, 0.913], [1.519, 4.504, 0.913], [-1.519, 7.116, 1.02], [-4.557, 7.116, 1.02], [1.519, 7.116, 1.02], [0.0, 5.907, 1.087], [-3.038, 5.907, 1.087], [0.0, 0.099, 1.087], [-1.519, 2.918, 1.897], [-1.519, 8.726, 1.897], [1.519, 2.918, 1.897], [0.0, 2.961, 2.931], [-3.038, 2.961, 2.931], [-3.038, 8.769, 2.931], [0.0, 5.772, 3.02], [-3.038, 5.772, 3.02], [-3.038, 11.58, 3.02], [1.519, 5.814, 4.054], [-1.519, 5.814, 4.054], [-4.557, 5.814, 4.054], [0.0, 2.826, 4.864], [0.0, 8.634, 4.864], [-3.038, 8.634, 4.864], [-4.557, 7.424, 4.931], [-1.519, 1.616, 4.931], [-1.519, 7.424, 4.931], [1.523, 4.227, 5.061], [-1.518, 4.238, 5.069], [-1.511, 10.032, 5.053], [0.018, 3.034, 6.876], [-3.072, 8.84, 6.871], [-3.054, 3.047, 6.89], [0.001, 5.622, 6.969], [-3.055, 11.448, 6.946], [-3.058, 5.612, 7.036], [1.52, 4.424, 7.054], [-4.593, 4.424, 7.073], [-1.524, 4.418, 7.077], [0.006, 7.256, 7.773], [0.018, 1.442, 7.8], [-3.038, 7.256, 7.827], [-1.49, 7.264, 8.846], [1.518, 7.274, 8.824], [-4.561, 7.291, 8.876], [-1.718, 10.1, 9.035], [-1.448, 4.276, 9.031], [1.53, 4.311, 9.063], [0.035, 4.668, 10.044], [-3.117, 10.079, 10.279], [-3.166, 4.3, 10.345], [-1.666, 6.991, 10.946], [-1.322, 1.525, 10.901], [-4.524, 7.185, 11.023], [-2.895, 8.761, 12.336], [-3.081, 11.373, 12.328], [0.274, 5.786, 12.174], [-0.17, 8.377, 12.417], [1.452, 4.18, 13.991], [-1.262, 4.001, 12.497], [-1.467, 10.017, 14.096], [1.588, 7.025, 14.244], [-1.457, 6.921, 14.114], [-4.58, 7.052, 13.979], [-3.133, 8.462, 15.65], [0.039, 5.566, 15.942], [-3.117, 5.894, 15.809], [0.249, 2.671, 15.79], [1.633, 4.053, 17.485], [-1.487, 10.059, 17.283], [1.501, 7.155, 17.392], [-1.843, 3.877, 15.34], [-4.558, 7.073, 17.556], [-1.05, 4.792, 18.199], [-1.473, 7.34, 17.343], [-0.109, 2.611, 19.123], [-3.224, 5.568, 19.167], [-3.033, 11.468, 19.127], [0.089, 8.697, 19.095], [1.375, 4.108, 20.642], [-1.638, 7.038, 20.585]]}, "structure_relaxed_in_r2scan": {"lattice_angstrom": [[3.038, 5.808, 0.0], [-6.077, 5.808, 0.0], [-0.165, 2.6, 37.305]], "species": ["In", "In", "In", "In", "Ni", "Ni", "Ni", "Ni", "In", "In", "In", "In", "In", "In", "O", "O", "O", "O", "O", "O", "Ga", "Ga", "Ga", "Ga", "Ga", "Ga", "O", "O", "O", "O", "O", "O", "Ga", "Ga", "Ga", "Ga", "Ga", "Ga", "O", "O", "O", "O", "O", "O", "O", "O", "O", "O", "O", "O", "Ga", "Ga", "Ga", "Ga", "Ga", "Ga", "O", "O", "O", "O", "O", "O", "Ga", "Ga", "Ga", "Ga", "Ga", "Ga", "O", "O", "O", "O", "O", "O", "O", "O", "O", "O", "O", "O", "Ga", "Ga", "Ga", "Ga", "Ga", "Ga", "O", "O", "O", "O", "O", "O", "Ga", "Ga", "Ga", "Ga", "Ga", "Ga", "O", "O", "O", "O", "O", "O", "O", "O", "O", "O", "O", "O", "Ga", "Ga", "Ga", "Ga", "Ga", "Ga", "O", "O", "O", "O", "O", "O", "Ga", "Ga", "In", "In", "In", "In", "Ni", "Ni", "Ni", "Ni", "In", "In", "In", "In", "In", "In", "Ni", "Ni", "Ni", "Ni", "In", "In", "In", "In", "In", "In", "In", "Ni", "Ni", "Ni", "Ni", "In", "In"], "cartesian_positions_angstrom": [[1.562, 4.418, -16.804], [-1.491, 7.317, -16.826], [-1.419, 1.564, -16.742], [-4.452, 4.462, -16.741], [-3.106, 8.664, -15.124], [-0.07, 5.76, -15.128], [0.106, 3.034, -15.096], [-2.93, 5.942, -15.098], [-1.495, 1.477, -13.747], [-4.558, 4.407, -13.749], [1.643, 4.488, -13.6], [-1.387, 7.389, -13.617], [-4.642, 7.212, -13.604], [-1.615, 4.308, -13.631], [-4.556, 7.464, -11.054], [-1.539, 7.445, -11.06], [-1.5, 4.235, -11.042], [1.505, 4.213, -11.012], [-1.508, 1.674, -10.993], [-1.526, 10.014, -10.968], [-3.04, 2.937, -10.803], [-0.005, 2.932, -10.738], [-3.036, 8.751, -10.749], [1.518, 5.851, -10.068], [-4.56, 5.846, -10.066], [-1.52, 5.845, -10.067], [-0.002, 0.06, -9.017], [-0.003, 5.861, -9.02], [-3.038, 5.87, -9.021], [-3.038, 2.91, -8.888], [0.003, 2.916, -8.852], [-3.045, 8.711, -8.859], [-1.53, 2.937, -7.828], [-1.512, 8.748, -7.834], [1.52, 2.942, -7.806], [-3.038, 11.567, -7.051], [-3.038, 5.759, -7.053], [-0.003, 5.759, -7.052], [-4.557, 4.555, -6.987], [-1.523, 4.555, -6.985], [1.519, 4.56, -6.974], [1.516, 7.152, -6.88], [-1.518, 7.154, -6.883], [-4.558, 7.15, -6.876], [-3.037, 5.966, -5.055], [-0.0, 0.158, -5.054], [-0.002, 5.966, -5.054], [-3.038, 8.578, -4.931], [0.0, 2.77, -4.931], [0.0, 8.578, -4.931], [-1.519, 7.369, -4.864], [-4.557, 7.369, -4.864], [-1.519, 1.561, -4.864], [-3.038, 4.38, -4.054], [-3.038, 10.188, -4.054], [0.0, 4.38, -4.054], [-1.519, 4.423, -3.02], [-4.557, 4.423, -3.02], [1.519, 4.423, -3.02], [-1.519, 7.234, -2.931], [-4.557, 7.234, -2.931], [1.519, 7.234, -2.931], [0.0, 7.276, -1.897], [-3.038, 7.276, -1.897], [0.0, 1.469, -1.897], [-1.519, 4.288, -1.087], [-1.519, 10.096, -1.087], [1.519, 4.288, -1.087], [0.0, 3.079, -1.02], [-3.038, 3.079, -1.02], [-3.038, 8.886, -1.02], [0.0, 5.69, -0.913], [-3.038, 5.69, -0.913], [-3.038, 11.498, -0.913], [-1.519, 4.504, 0.913], [-4.557, 4.504, 0.913], [1.519, 4.504, 0.913], [-1.519, 7.116, 1.02], [-4.557, 7.116, 1.02], [1.519, 7.116, 1.02], [0.0, 5.907, 1.087], [-3.038, 5.907, 1.087], [0.0, 0.099, 1.087], [-1.519, 2.918, 1.897], [-1.519, 8.726, 1.897], [1.519, 2.918, 1.897], [0.0, 2.961, 2.931], [-3.038, 2.961, 2.931], [-3.038, 8.769, 2.931], [0.0, 5.772, 3.02], [-3.038, 5.772, 3.02], [-3.038, 11.58, 3.02], [1.519, 5.814, 4.054], [-1.519, 5.814, 4.054], [-4.557, 5.814, 4.054], [0.0, 2.826, 4.864], [0.0, 8.634, 4.864], [-3.038, 8.634, 4.864], [-4.557, 7.424, 4.931], [-1.519, 1.616, 4.931], [-1.519, 7.424, 4.931], [1.519, 4.224, 5.025], [-1.519, 4.226, 5.031], [-1.522, 10.029, 5.033], [0.014, 3.041, 6.854], [-3.049, 8.84, 6.862], [-3.044, 3.058, 6.853], [0.013, 5.642, 6.942], [-3.038, 11.461, 6.94], [-3.059, 5.634, 6.97], [1.534, 4.432, 7.059], [-4.581, 4.435, 7.114], [-1.524, 4.446, 7.046], [0.006, 7.272, 7.768], [0.021, 1.451, 7.828], [-3.044, 7.247, 7.834], [-1.493, 7.254, 8.837], [1.508, 7.278, 8.831], [-4.552, 7.292, 8.885], [-1.64, 10.049, 9.041], [-1.463, 4.331, 8.954], [1.532, 4.394, 9.023], [-0.019, 4.882, 9.928], [-3.082, 10.043, 10.25], [-3.018, 4.134, 10.423], [-1.636, 7.08, 10.991], [-1.372, 1.494, 10.967], [-4.42, 6.633, 10.998], [-3.036, 8.703, 12.358], [-3.226, 11.285, 12.347], [0.125, 5.758, 12.278], [-0.064, 8.461, 12.466], [1.662, 4.346, 14.362], [0.589, 3.322, 11.927], [-1.44, 10.063, 13.989], [1.492, 7.178, 14.195], [-1.542, 7.129, 14.08], [-4.669, 7.07, 14.092], [-3.121, 8.429, 15.706], [-0.161, 5.575, 15.724], [-2.98, 5.728, 15.711], [0.04, 2.824, 15.786], [1.505, 4.19, 17.466], [-1.599, 9.957, 17.125], [1.407, 7.038, 17.214], [-1.546, 4.226, 13.924], [-4.612, 7.066, 17.324], [-1.597, 4.165, 17.306], [-1.543, 7.112, 17.432], [-0.166, 2.613, 18.88], [-3.21, 5.512, 18.882], [-3.046, 11.485, 18.928], [-0.012, 8.588, 18.942], [1.37, 4.097, 20.429], [-1.661, 7.002, 20.401]]}}, {"contact_face": "(10-11)", "contact_strains_percent": [-1.4, -5.9], "area_angstrom2": 52.9, "formula": "Ga44In29Ni16O66", "electron_barrier_eV": 0.54, "hole_barrier_eV": 3.64, "interface_energy_J_per_m2": 1.63, "rough_electron_barriers_at_the_semiconductors_upper_and_lower_faces_from_the_field_in_its_middle_eV": [1.53, -0.44], "k_mesh": [4, 4, 1], "largest_force_eV_per_angstrom": 0.108, "relaxation_settled": true, "thickest_mixed_layer_angstrom": 0.0, "contact_atoms": 45, "contact_atoms_over_3.6_angstrom_from_the_semiconductors": 32, "structure_from_the_learned_potential": {"lattice_angstrom": [[3.038, 5.808, 0.0], [-6.077, 5.808, 0.0], [0.068, 0.219, 37.564]], "species": ["In", "In", "In", "In", "Ni", "Ni", "Ni", "Ni", "In", "In", "In", "In", "In", "In", "O", "O", "O", "O", "O", "O", "Ga", "Ga", "Ga", "Ga", "Ga", "Ga", "O", "O", "O", "O", "O", "O", "Ga", "Ga", "Ga", "Ga", "Ga", "Ga", "O", "O", "O", "O", "O", "O", "O", "O", "O", "O", "O", "O", "Ga", "Ga", "Ga", "Ga", "Ga", "Ga", "O", "O", "O", "O", "O", "O", "Ga", "Ga", "Ga", "Ga", "Ga", "Ga", "O", "O", "O", "O", "O", "O", "O", "O", "O", "O", "O", "O", "Ga", "Ga", "Ga", "Ga", "Ga", "Ga", "O", "O", "O", "O", "O", "O", "Ga", "Ga", "Ga", "Ga", "Ga", "Ga", "O", "O", "O", "O", "O", "O", "O", "O", "O", "O", "O", "O", "Ga", "Ga", "Ga", "Ga", "Ga", "Ga", "O", "O", "O", "O", "O", "O", "Ga", "Ga", "In", "In", "In", "In", "Ni", "Ni", "Ni", "Ni", "In", "In", "In", "In", "In", "In", "Ni", "Ni", "Ni", "Ni", "In", "In", "In", "In", "In", "In", "In", "Ni", "Ni", "Ni", "Ni", "In", "In"], "cartesian_positions_angstrom": [[-4.634, 7.149, -16.795], [-1.369, 4.395, -17.256], [1.516, 7.32, -17.118], [-1.236, 10.172, -16.692], [-2.889, 6.006, -15.097], [0.055, 3.011, -15.378], [-3.029, 8.671, -15.259], [-0.142, 5.663, -15.175], [-4.65, 4.496, -13.756], [-1.399, 1.358, -14.028], [-4.582, 7.303, -13.618], [-1.717, 4.177, -13.78], [1.536, 4.379, -13.622], [-1.294, 7.431, -13.644], [-1.528, 7.452, -11.106], [-4.546, 7.474, -11.052], [1.506, 4.216, -11.037], [-1.507, 4.224, -11.074], [-1.509, 1.673, -11.03], [-1.525, 10.011, -11.0], [-3.027, 2.934, -10.786], [-3.035, 8.755, -10.734], [-0.014, 2.927, -10.741], [1.518, 5.859, -10.083], [-4.554, 5.843, -10.074], [-1.516, 5.842, -10.102], [0.0, 0.06, -9.059], [-3.027, 5.872, -9.066], [-0.006, 5.866, -9.067], [-3.038, 2.906, -8.902], [-3.04, 8.707, -8.872], [0.002, 2.914, -8.874], [-1.51, 8.748, -7.826], [-1.526, 2.94, -7.827], [1.518, 2.942, -7.81], [-3.038, 11.576, -7.054], [-3.034, 5.768, -7.054], [-0.002, 5.768, -7.056], [-4.553, 4.569, -7.034], [-1.52, 4.566, -7.026], [1.52, 4.572, -7.023], [-1.515, 7.152, -6.912], [1.517, 7.152, -6.914], [-4.557, 7.148, -6.91], [-3.037, 5.962, -5.081], [0.001, 0.153, -5.083], [0.0, 5.961, -5.083], [-3.038, 8.578, -4.931], [0.0, 2.77, -4.931], [0.0, 8.578, -4.931], [-1.519, 7.369, -4.864], [-4.557, 7.369, -4.864], [-1.519, 1.561, -4.864], [-3.038, 4.38, -4.054], [-3.038, 10.188, -4.054], [0.0, 4.38, -4.054], [-1.519, 4.423, -3.02], [-4.557, 4.423, -3.02], [1.519, 4.423, -3.02], [-1.519, 7.234, -2.931], [-4.557, 7.234, -2.931], [1.519, 7.234, -2.931], [0.0, 7.276, -1.897], [-3.038, 7.276, -1.897], [0.0, 1.469, -1.897], [-1.519, 4.288, -1.087], [-1.519, 10.096, -1.087], [1.519, 4.288, -1.087], [0.0, 3.079, -1.02], [-3.038, 3.079, -1.02], [-3.038, 8.886, -1.02], [0.0, 5.69, -0.913], [-3.038, 5.69, -0.913], [-3.038, 11.498, -0.913], [-1.519, 4.504, 0.913], [-4.557, 4.504, 0.913], [1.519, 4.504, 0.913], [-1.519, 7.116, 1.02], [-4.557, 7.116, 1.02], [1.519, 7.116, 1.02], [0.0, 5.907, 1.087], [-3.038, 5.907, 1.087], [0.0, 0.099, 1.087], [-1.519, 2.918, 1.897], [-1.519, 8.726, 1.897], [1.519, 2.918, 1.897], [0.0, 2.961, 2.931], [-3.038, 2.961, 2.931], [-3.038, 8.769, 2.931], [0.0, 5.772, 3.02], [-3.038, 5.772, 3.02], [-3.038, 11.58, 3.02], [1.519, 5.814, 4.054], [-1.519, 5.814, 4.054], [-4.557, 5.814, 4.054], [0.0, 2.826, 4.864], [0.0, 8.634, 4.864], [-3.038, 8.634, 4.864], [-4.557, 7.424, 4.931], [-1.519, 1.616, 4.931], [-1.519, 7.424, 4.931], [1.519, 4.225, 5.048], [-1.52, 4.227, 5.06], [-1.518, 10.034, 5.058], [-3.051, 8.851, 6.874], [0.008, 3.037, 6.875], [-3.036, 3.042, 6.888], [-3.048, 11.444, 6.939], [0.008, 5.632, 6.938], [-3.043, 5.603, 6.983], [1.515, 4.433, 7.058], [-1.507, 4.419, 7.079], [-4.573, 4.423, 7.074], [-3.042, 7.236, 7.765], [0.012, 7.24, 7.788], [-0.006, 1.433, 7.797], [-1.527, 7.262, 8.806], [-4.55, 7.298, 8.822], [1.521, 7.254, 8.847], [-1.41, 4.335, 9.029], [-1.629, 10.155, 9.038], [1.519, 4.346, 9.066], [-3.082, 9.871, 10.144], [0.03, 4.376, 10.195], [-3.008, 4.442, 10.395], [-1.378, 7.508, 10.886], [-4.68, 7.129, 10.922], [1.511, 7.282, 10.983], [-0.162, 5.707, 12.205], [-3.132, 8.756, 12.226], [0.063, 3.089, 12.231], [-2.902, 6.023, 12.351], [1.581, 4.559, 13.707], [-4.505, 4.509, 13.622], [-1.547, 4.471, 14.017], [-4.522, 7.386, 14.029], [-1.441, 7.404, 13.951], [-1.369, 1.68, 13.969], [0.162, 6.043, 15.477], [-2.886, 8.992, 15.401], [-2.981, 2.953, 15.624], [-0.043, 0.059, 15.506], [1.451, 4.452, 16.964], [-1.395, 4.483, 17.152], [-4.537, 7.409, 16.943], [-4.355, 4.626, 16.957], [-1.453, 1.558, 17.35], [3.153, 3.199, 18.966], [-1.469, 7.311, 17.1], [-5.835, 5.92, 18.893], [-3.107, 3.193, 18.844], [0.327, 3.002, 18.848], [-3.047, 6.101, 18.832], [1.678, 4.762, 20.772], [-1.293, 7.434, 20.691]]}, "structure_relaxed_in_r2scan": {"lattice_angstrom": [[3.038, 5.808, 0.0], [-6.077, 5.808, 0.0], [0.068, 0.186, 37.56]], "species": ["In", "In", "In", "In", "Ni", "Ni", "Ni", "Ni", "In", "In", "In", "In", "In", "In", "O", "O", "O", "O", "O", "O", "Ga", "Ga", "Ga", "Ga", "Ga", "Ga", "O", "O", "O", "O", "O", "O", "Ga", "Ga", "Ga", "Ga", "Ga", "Ga", "O", "O", "O", "O", "O", "O", "O", "O", "O", "O", "O", "O", "Ga", "Ga", "Ga", "Ga", "Ga", "Ga", "O", "O", "O", "O", "O", "O", "Ga", "Ga", "Ga", "Ga", "Ga", "Ga", "O", "O", "O", "O", "O", "O", "O", "O", "O", "O", "O", "O", "Ga", "Ga", "Ga", "Ga", "Ga", "Ga", "O", "O", "O", "O", "O", "O", "Ga", "Ga", "Ga", "Ga", "Ga", "Ga", "O", "O", "O", "O", "O", "O", "O", "O", "O", "O", "O", "O", "Ga", "Ga", "Ga", "Ga", "Ga", "Ga", "O", "O", "O", "O", "O", "O", "Ga", "Ga", "In", "In", "In", "In", "Ni", "Ni", "Ni", "Ni", "In", "In", "In", "In", "In", "In", "Ni", "Ni", "Ni", "Ni", "In", "In", "In", "In", "In", "In", "In", "Ni", "Ni", "Ni", "Ni", "In", "In"], "cartesian_positions_angstrom": [[-4.608, 7.151, -16.812], [-1.384, 4.403, -17.313], [1.493, 7.314, -17.178], [-1.27, 10.162, -16.718], [-2.922, 5.982, -15.09], [0.031, 3.004, -15.455], [-3.073, 8.67, -15.236], [-0.164, 5.67, -15.226], [-4.656, 4.479, -13.752], [-1.437, 1.364, -14.088], [-4.635, 7.295, -13.626], [-1.696, 4.183, -13.806], [1.496, 4.379, -13.636], [-1.333, 7.408, -13.675], [-1.521, 7.457, -11.066], [-4.534, 7.464, -11.004], [1.525, 4.224, -10.981], [-1.511, 4.232, -11.042], [-1.515, 1.678, -10.989], [-1.52, 10.008, -10.976], [-3.022, 2.938, -10.776], [-3.035, 8.751, -10.725], [-0.002, 2.934, -10.758], [1.523, 5.865, -10.059], [-4.552, 5.838, -10.055], [-1.514, 5.845, -10.081], [0.006, 0.058, -9.012], [-3.024, 5.862, -9.024], [-0.006, 5.872, -9.023], [-3.037, 2.917, -8.872], [-3.03, 8.711, -8.843], [0.004, 2.922, -8.861], [-1.506, 8.751, -7.813], [-1.519, 2.941, -7.827], [1.519, 2.943, -7.815], [-3.035, 11.57, -7.049], [-3.032, 5.762, -7.051], [0.001, 5.761, -7.053], [-4.55, 4.562, -6.981], [-1.517, 4.557, -6.982], [1.521, 4.562, -6.983], [-1.514, 7.152, -6.878], [1.52, 7.154, -6.883], [-4.554, 7.152, -6.879], [-3.037, 5.967, -5.055], [0.001, 0.159, -5.056], [0.002, 5.966, -5.056], [-3.038, 8.578, -4.931], [0.0, 2.77, -4.931], [0.0, 8.578, -4.931], [-1.519, 7.369, -4.864], [-4.557, 7.369, -4.864], [-1.519, 1.561, -4.864], [-3.038, 4.38, -4.054], [-3.038, 10.188, -4.054], [0.0, 4.38, -4.054], [-1.519, 4.423, -3.02], [-4.557, 4.423, -3.02], [1.519, 4.423, -3.02], [-1.519, 7.234, -2.931], [-4.557, 7.234, -2.931], [1.519, 7.234, -2.931], [0.0, 7.276, -1.897], [-3.038, 7.276, -1.897], [0.0, 1.469, -1.897], [-1.519, 4.288, -1.087], [-1.519, 10.096, -1.087], [1.519, 4.288, -1.087], [0.0, 3.079, -1.02], [-3.038, 3.079, -1.02], [-3.038, 8.886, -1.02], [0.0, 5.69, -0.913], [-3.038, 5.69, -0.913], [-3.038, 11.498, -0.913], [-1.519, 4.504, 0.913], [-4.557, 4.504, 0.913], [1.519, 4.504, 0.913], [-1.519, 7.116, 1.02], [-4.557, 7.116, 1.02], [1.519, 7.116, 1.02], [0.0, 5.907, 1.087], [-3.038, 5.907, 1.087], [0.0, 0.099, 1.087], [-1.519, 2.918, 1.897], [-1.519, 8.726, 1.897], [1.519, 2.918, 1.897], [0.0, 2.961, 2.931], [-3.038, 2.961, 2.931], [-3.038, 8.769, 2.931], [0.0, 5.772, 3.02], [-3.038, 5.772, 3.02], [-3.038, 11.58, 3.02], [1.519, 5.814, 4.054], [-1.519, 5.814, 4.054], [-4.557, 5.814, 4.054], [0.0, 2.826, 4.864], [0.0, 8.634, 4.864], [-3.038, 8.634, 4.864], [-4.557, 7.424, 4.931], [-1.519, 1.616, 4.931], [-1.519, 7.424, 4.931], [1.521, 4.217, 5.02], [-1.519, 4.22, 5.03], [-1.518, 10.026, 5.029], [-3.048, 8.849, 6.854], [0.013, 3.04, 6.852], [-3.034, 3.045, 6.866], [-3.042, 11.443, 6.912], [0.017, 5.63, 6.907], [-3.038, 5.609, 6.951], [1.525, 4.432, 7.064], [-1.502, 4.424, 7.082], [-4.566, 4.425, 7.083], [-3.045, 7.232, 7.762], [0.006, 7.235, 7.768], [-0.006, 1.432, 7.778], [-1.525, 7.265, 8.783], [-4.556, 7.306, 8.802], [1.517, 7.256, 8.811], [-1.396, 4.348, 9.007], [-1.607, 10.163, 9.022], [1.542, 4.348, 9.05], [-3.054, 9.913, 10.165], [0.045, 4.358, 10.191], [-2.978, 4.378, 10.428], [-1.381, 7.525, 10.876], [-4.679, 7.07, 10.907], [1.483, 7.301, 10.954], [-0.168, 5.697, 12.195], [-3.144, 8.766, 12.223], [0.059, 3.065, 12.195], [-2.893, 6.039, 12.336], [1.556, 4.541, 13.689], [-4.526, 4.521, 13.558], [-1.565, 4.456, 13.978], [-4.532, 7.383, 13.992], [-1.448, 7.393, 13.922], [-1.384, 1.666, 13.909], [0.174, 6.036, 15.44], [-2.904, 8.995, 15.378], [-2.984, 2.934, 15.584], [-0.07, 0.06, 15.47], [1.465, 4.509, 17.025], [-1.406, 4.469, 17.113], [-4.549, 7.412, 16.896], [-4.362, 4.618, 16.904], [-1.446, 1.577, 17.322], [3.154, 3.142, 18.868], [-1.466, 7.284, 17.052], [-5.832, 5.909, 18.889], [-3.145, 3.156, 18.811], [0.342, 2.968, 18.838], [-3.073, 6.033, 18.766], [1.698, 4.719, 20.763], [-1.336, 7.409, 20.679]]}}], "notes_on_the_results": {"notes": ["at electron barriers under 0.31 eV the Fermi level is inside r²SCAN's own conduction band, whose electrons may hold the barrier up", "the search could add or remove atoms at the chemical potentials given, as if from a reservoir, and the interface energy includes what that gained; had the two crystals been their only source, with pure elements left over, the same cells would give 1.55 J/m², or less if those elements reacted in turn", "the valence edge is the highest level on the k-mesh, without spin–orbit coupling, so the gap and the hole barrier may be a little over this method's converged values"]}, "run_times": ["structure search with the learned potential PET-MAD, 4 runs (155 to 157 atoms): 566 to 932 s each on 16 vCPUs (AMD EPYC, Intel Xeon).", "r²SCAN relaxation, 4 runs (155 to 157 atoms): 194 to 429 s each on 16 vCPUs (Intel Xeon).", "r²SCAN single point (156 atoms): 443 s on 16 vCPUs (AMD EPYC).", "r²SCAN single point, 3 runs (155 to 157 atoms): 200 to 424 s each on 16 vCPUs (Intel Xeon)."]}